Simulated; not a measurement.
{"formula": "TiFeNiPt", "space_group": "Pmmm", "property": "optical response and colour of a metal", "method": {"name": "r²SCAN", "program": "dft", "known_error": "In our tests on 21 metals, its reflectance near 633 nm missed the measured one by 4 percentage points in the median, but by 19 to 28 in copper, TiN and AuAl₂, and in an earlier test by 38 in VN."}, "notes": ["The spectrum is that of independent particles, without local fields or spin–orbit coupling. The free electrons' damping isn't calculated, but taken as 0.1 eV. The transitions between bands are smeared by 0.1 eV, and their lifetimes, which would smooth peaks and dips, are left out.", "A reflectance is a flat surface's at normal incidence, and the colour is that of its mirror reflection in daylight. They and ε are means over polarisations. The film is free-standing and has that mean ε, and the sunlight is AM1.5G. The sphere is far smaller than the wavelength, and a value for a range is a mean over photon energy.", "These are the figures of the magnetic order that is given, and can change much with that order. The plasma energy and colour can be far off if the moments are false.", "The lowest plasmon is taken as the first energy at which ε₁ rises through zero with an ε₂ under 2, or under 5 if that zero is sharp. The strongest peak of energy loss can lie far higher. Over 8 eV ε₁ often grazes zero, so the plasmon can be many eV wide, and another zero could have counted. Its energy hasn't been tested against measurement.", "The remaining notes are on the crystal's structure and ground state.", "r²SCAN puts the magnetic metals Cr, Fe and Co too low in energy beside many of their compounds, so one that has been made can seem unstable, most of all where that element is among its competing phases.", "r²SCAN can give a metal moments that are too large, or that the real one lacks, and can choose the wrong order."], "values": {"unscreened_plasma_energy_of_free_electrons_eV": 3.78, "polarisation_of_plasmon_and_onset": "none, as they are those of the mean ε", "lowest_plasmon_eV": 11.93, "interband_onset_eV": null, "reflectance_percent": {"450 nm": 61, "550 nm": 67, "633 nm": 66, "650 nm": 66}, "permittivity_at_633_nm": {"ε1": 5.0, "ε2": 52}, "interband_ε2": {"0.5 eV": 29, "0.75 eV": 25, "1 eV": 20, "1.25 eV": 27, "1.5 eV": 37, "2 eV": 51, "3 eV": 23, "5 eV": 6.7}, "colour_CIELAB": {"L*": 85, "a*": -1, "b*": 4, "C*": 4}, "sunlight_absorbed_by_an_opaque_piece_percent": 39, "daylight_through_a_10_nm_film_percent": 10, "width_of_hyperbolic_range_eV": 0.0, "absorption_of_a_small_sphere_in_water_um2_per_um3": {"400 to 700 nm": 8.7, "700 to 1350 nm": 2.1}, "mean_interband_ε2_from_800_to_2500_nm": 27}, "structure": {"cell": {"a": 3.702, "b": 3.727, "c": 3.797}, "sites": [["Ti", "1a", 0, 0, 0], ["Fe", "1f", 0.5, 0.5, 0], ["Ni", "1d", 0.5, 0, 0.5], ["Pt", "1g", 0, 0.5, 0.5]], "relaxed_in": "r²SCAN", "starting_structure": "a calculated one from the Alexandria database"}, "ground_state": {"method": "r²SCAN", "program": "dft", "energy_above_hull_meV_per_atom": 30, "magnetic_order": "ferrimagnetic"}, "notes_on_the_results": {"notes": ["The free electrons' plasma energy is 3.78 eV (3.7 along a, 3.8 along b and 3.8 along c). The mean ε₁ first rises through zero at 0.58 eV, but with an ε₂ of 38 that is too damped to count as a plasmon. The lowest zero that is sharp, or has little loss, is the plasmon at 11.93 eV.", "Up to 8 eV, the mean ε₂ of the transitions between bands has a local peak of 53 at 1.8 eV. It is already over 1 at 0.3 eV, the lowest energy that is looked at, so no onset is given. A clear window, in which it stays under 1 just above the plasmon, is looked for only where the plasmon lies under 5 eV.", "At 633 nm, depending on the polarisation, it reflects 68% along a, 67% along b and 64% along c, a contrast of 4 points.", "The absorption of a small sphere of it in water has no strong, clear peak between 0.5 and 5 eV, but rises to 75 μm² per μm³ by 5 eV. The sphere's plasmon needs ε₁ near −3.5 and a small ε₂.", "From 0.49 eV to 0.64 eV, ε₁ is negative for one polarisation and positive for another, and that is the widest of several such stretches. But to count as hyperbolic it has to be larger in size than ε₂ in both, and no such range is 0.05 eV wide. Within that stretch it comes nearest at 0.58 eV, where ε is 4.9 + 47i along a, 0.54 + 35i along b and −5.0 + 31i along c."]}, "run_times": {"this_property": ["r²SCAN single point with independent-particle optics (4 atoms, 4,056 k-points, 2,028-point k-mesh for the optics, 73 bands, k·p interpolation between the k-points, spin-polarised): 61 s on 16 vCPUs (AMD EPYC)."]}}